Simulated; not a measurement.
{"layers_of": "EtCp", "formula": "C7H9", "series": "Only the coverage changes.", "abbreviations": {"EtCp": "ethylcyclopentadienyl, C7H9"}, "face": "IrAl(110)", "about": "Part of a network of reactions for the thermal atomic layer deposition of IrAl on itself. The slab was cut from the crystal at rev-vdW-DF2's lattice (a = 3.006 Å), and is 6.5 Å thick, with its lowest 50% of atoms held and Al and Ir outermost. In rev-vdW-DF2 it had the lowest surface energy, by only 1 to 3%, of 8 endings of 5 low-index faces that aren't polar, each in its smallest cell, at chemical potentials midway between those of the film's equilibria with its two neighbouring solids. In rev-vdW-DF2's tests of this slab with Cl, CO and an adatom, a finer k-mesh than the energies' moved an energy of adsorption by up to 0.04 eV (2.2%), a wider cell (where the site was the same) by 0.02 eV (1.0%), and more held layers by 0.08 eV (4.1%), where the percentages are of those energies' mean size.", "method": "Plane-wave PAW DFT in our DFT code. rev-vdW-DF2 made the structures and vibrations, from starts that learned potentials proposed, and r²SCAN+rVV10, optB88-vdW and RPBE are single points on those structures. optB88-vdW is close kin to rev-vdW-DF2, so their agreement shows little. RPBE has no dispersion, so it binds large fragments too weakly, to the slab and to each other. A star marks what is adsorbed. Energies are electronic, with no zero-point energy unless they say so. PET-MAD ran with D3 dispersion. The slab is Al32Ir32, with its lowest 32 atoms held, in a cell of 1.02 nm² by 27.5 Å, with a dipole correction. Its k-mesh is 2×2 shifted for structures and 3×3 for energies, which are extrapolated from a Gaussian smearing of 0.2 eV. Each energy had a search for lower electronic states. rev-vdW-DF2's also tested for a magnet, and the other methods have spin only where it found one. Each layer is the lowest that was found with every copy whole and touching the slab, and with no atom of the slab over about 1.8 Å from its site. It has to repeat with the cell, so an order that doesn't fit is missed. Copies may not come within bonding distance, of about 1.25 single bonds, except by metal, Si or B atoms, or as bare P. Nothing here tests a layer against breaking up, or against a compound of the film. The cell holds only a few copies, and some counts can't pack evenly in it. So where the binding jumps, and by how much, depends on the cell as well as on the ligand. ", "known_errors": ["Against 9 binding energies of H, O and small molecules on Ru, Rh and Ir, derived from measurements, the mean absolute error was 0.33 eV (29% of the mean size) in rev-vdW-DF2, 0.49 (43%) in r²SCAN+rVV10, 0.33 (29%) in optB88-vdW and 0.29 (25%) in RPBE. In rev-vdW-DF2, all of them were too strong. RPBE's error is mostly that of NH₃ and two alkanes, which it binds too weakly or not at all. In rev-vdW-DF2, 7 differences between them of over 0.2 eV (0.61 on average) were 25% off, and 100% had the right sign. So rev-vdW-DF2 missed our pass mark (0.2 eV and 25%, with differences under 50% off and 85% right in sign). Trends between faces are barely tested. No measured case had a halogen, a precursor or a large ligand, or was on Mo or a compound.", "Against the 7 densest layers seen in vacuum on Ru and Rh, the mean absolute error was 0.10 of a layer (17% of the mean size) in rev-vdW-DF2, 0.14 (23%) in r²SCAN+rVV10, 0.10 (17%) in optB88-vdW and 0.08 (14%) in RPBE. Ours end where one more molecule binds by under 30 kT, partly at assumed temperatures, and Cl's and Br's were 56% and 31% too dense in rev-vdW-DF2, though slow sticking may limit the measured ones. Against 2 measured falls of binding with coverage on Ru, the mean absolute error was 0.18 eV (41% of the mean size) in rev-vdW-DF2, 0.15 (34%) in r²SCAN+rVV10, 0.18 (40%) in optB88-vdW and 0.07 (16%) in RPBE. So rev-vdW-DF2 met our pass mark (20% in the layers, and 0.2 eV and 50% in the falls). No measured case was of a large ligand, or on Mo or a compound.", "For 42 random fragments and faces, a search twice as long from another seed differed by 0.010 eV a copy on average over 216 counts (4% of their mean change with coverage), and 0.24 at worst, where no atom of the slab had moved by over 0.8 Å. Where one had, it was 0.037 eV a copy on average over 69 counts (11% of their mean change with coverage), and 0.23 at worst.", "In 54 random cases with no spin in the narrower cells, VASP's r²SCAN+rVV10 gave the changes in a copy's mean energy with coverage within 0.011 eV of this program's on average (2.4% of their mean size), and 0.05 eV at worst."], "search": "At each count the learned potential PET-MAD began 80 to 96 relaxations, of ordered and random arrangements and of changes to the lowest. Another learned potential also ranked the lowest, with short anneals. DFT relaxed up to 5 of each count, and a lower one may exist.", "reaction": "7 CH4(g) → (EtCp)* + 9.5 H2(g)", "how_to_read": "A further copy's energy is the mean for those added since the row before. Structures have z from the clean slab's highest atom, and leave out H. Distances between copies leave out H.", "clean_face_in_rev-vdW-DF2": {"sides_Å": [[10.41, 0.0], [-3.47, 9.82]], "repeats_of_its_smallest_cell": 8, "work_function_eV": 5.22, "highest_atoms_Å": "Al 6.94 6.14 -2.25; Al 1.74 6.14 -2.25; Al 5.21 3.68 -2.25; Al 8.68 1.23 -2.25; Al 0.00 3.68 -2.25; Al 3.47 1.23 -2.25; Al 3.47 8.59 -2.25; Al -1.74 8.59 -2.25; Ir 4.34 6.14 -2.33; Ir -0.87 6.14 -2.33; Ir 2.60 3.68 -2.33; Ir 6.08 1.23 -2.33; Ir 7.81 3.68 -2.33; Ir 0.87 1.23 -2.33; Ir 0.87 8.59 -2.33; Ir 6.08 8.59 -2.33; Al 5.21 7.36 0.00; Al 0.00 7.36 0.00; Al 3.47 4.91 0.00; Al 6.94 2.45 0.00; Al -1.73 4.91 0.00; Al 1.74 2.45 0.00; Al 5.21 0.00 0.00; Al 0.00 0.00 0.00; Ir 6.08 4.91 -0.25; Ir 0.87 4.91 -0.25; Ir 4.34 2.45 -0.24; Ir 7.81 0.00 -0.24; Ir -0.87 2.45 -0.24; Ir 2.60 0.00 -0.24; Ir 2.60 7.36 -0.25; Ir -2.60 7.36 -0.25"}, "layers": [{"copies": 1, "per_nm²": 1.0, "each_further_copy_eV": {"rev-vdW-DF2": 5.67, "r²SCAN+rVV10": 6.4, "optB88-vdW": 5.75, "RPBE": 7.95, "range": "2.28 eV, 35% of their mean size (0.73 eV without RPBE)", "signs": "agree"}, "in_rev-vdW-DF2": {"copies_by_their_bonds": {"C to 1 Ir (×3)": 1}, "bonds_to_the_slab_Å": {"C–Ir": "2.23 to 2.28"}, "mean_bader_charge_e": -0.4, "work_function_eV": 4.32, "largest_move_of_a_slab_atom_Å": 0.17, "structure_Å": "C 1.96 0.29 3.49; C 0.61 0.89 3.09; C 0.66 2.27 2.52; C 1.75 3.12 2.49; C 1.32 4.48 2.11; C -0.11 4.42 1.92; C -0.54 2.99 2.02"}}, {"copies": 2, "per_nm²": 2.0, "each_further_copy_eV": {"rev-vdW-DF2": 5.55, "r²SCAN+rVV10": 6.28, "optB88-vdW": 5.57, "RPBE": 8.0, "range": "2.45 eV, 39% of their mean size (0.73 eV without RPBE)", "signs": "agree"}, "mean_of_all_copies_eV": {"rev-vdW-DF2": 5.61, "r²SCAN+rVV10": 6.34, "optB88-vdW": 5.66, "RPBE": 7.97}, "in_rev-vdW-DF2": {"copies_by_their_bonds": {"C to 1 Ir (×3)": 2}, "bonds_to_the_slab_Å": {"C–Ir": "2.21 to 2.31"}, "to_the_nearest_other_copy_Å": "3.76", "mean_bader_charge_e": -0.42, "work_function_eV": 4.03, "largest_move_of_a_slab_atom_Å": 0.21, "structure_Å": "C 4.90 3.73 3.67; C 3.51 3.45 3.11; C 2.79 4.66 2.61; C 3.28 5.95 2.48; C 2.24 6.87 2.00; C 1.00 6.03 1.94; C 1.38 4.67 2.20; C 11.85 -1.18 3.67; C 10.46 -1.46 3.11; C 9.74 -0.25 2.61; C 8.32 -0.24 2.19; C 7.94 1.12 1.94; C 9.18 1.96 2.00; C 10.22 1.04 2.48"}}, {"copies": 3, "per_nm²": 2.9, "each_further_copy_eV": {"rev-vdW-DF2": 6.71, "r²SCAN+rVV10": 7.49, "optB88-vdW": 6.64, "RPBE": 9.45, "range": "2.81 eV, 37% of their mean size (0.85 eV without RPBE)", "signs": "agree"}, "mean_of_all_copies_eV": {"rev-vdW-DF2": 5.98, "r²SCAN+rVV10": 6.72, "optB88-vdW": 5.99, "RPBE": 8.46}, "in_rev-vdW-DF2": {"copies_by_their_bonds": {"C to 1 Al; C to 1 Ir (×3)": 2, "C to 1 Ir (×2)": 1}, "bonds_to_the_slab_Å": {"C–Al": "2.50 to 2.52", "C–Ir": "2.21 to 2.32"}, "to_the_nearest_other_copy_Å": "3.22 to 3.40", "mean_bader_charge_e": -0.43, "work_function_eV": 3.6, "largest_move_of_a_slab_atom_Å": 0.25, "structure_Å": "C 2.95 3.07 4.37; C 2.34 3.27 2.98; C 2.42 4.68 2.50; C 3.56 5.45 2.46; C 3.22 6.83 2.08; C 1.79 6.88 1.92; C 1.27 5.47 2.02; C -4.00 6.62 4.43; C -3.09 6.17 3.28; C -2.25 7.31 2.77; C -1.00 7.67 3.31; C -0.65 8.94 2.87; C -1.65 9.46 1.97; C -2.72 8.38 1.92; C 5.98 0.55 4.54; C 5.86 0.79 3.03; C 7.11 1.36 2.47; C 7.44 2.70 2.44; C 8.85 2.85 2.08; C 9.40 1.52 1.93; C 8.25 0.55 2.01"}}, {"copies": 4, "per_nm²": 3.9, "each_further_copy_eV": {"rev-vdW-DF2": 6.92, "r²SCAN+rVV10": 7.51, "optB88-vdW": 6.87, "RPBE": 9.52, "range": "2.65 eV, 34% of their mean size (0.64 eV without RPBE)", "signs": "agree"}, "mean_of_all_copies_eV": {"rev-vdW-DF2": 6.21, "r²SCAN+rVV10": 6.92, "optB88-vdW": 6.21, "RPBE": 8.73}, "in_rev-vdW-DF2": {"copies_by_their_bonds": {"C to 1 Al and 1 Ir; C to 1 Ir (×2)": 4}, "bonds_to_the_slab_Å": {"C–Al": "2.33 to 2.38", "C–Ir": "2.21 to 2.44"}, "to_the_nearest_other_copy_Å": "3.23 to 3.28", "mean_bader_charge_e": -0.48, "work_function_eV": 3.59, "largest_move_of_a_slab_atom_Å": 0.22, "structure_Å": "C 3.83 4.66 5.11; C 2.64 4.20 4.26; C 2.29 5.12 3.12; C 1.10 4.95 2.29; C 0.80 6.25 1.71; C 2.00 7.12 1.93; C 2.83 6.35 2.87; C 8.84 -0.36 5.55; C 9.61 -0.72 4.27; C 9.23 0.20 3.14; C 8.01 0.08 2.35; C 7.76 1.38 1.76; C 8.98 2.22 1.97; C 9.81 1.42 2.88; C 8.46 6.13 5.56; C 9.01 5.57 4.23; C 8.04 5.79 3.10; C 7.01 4.93 2.80; C 6.03 5.55 1.91; C 6.52 6.96 1.75; C 7.83 7.03 2.36; C 4.63 -1.05 5.01; C 3.54 -0.90 3.95; C 3.73 0.24 2.99; C 4.74 1.17 3.01; C 4.40 2.31 2.17; C 3.05 2.08 1.70; C 2.68 0.67 2.04"}}, {"copies": 5, "per_nm²": 4.9, "each_further_copy_eV": {"rev-vdW-DF2": 9.88, "r²SCAN+rVV10": 11.16, "optB88-vdW": 9.34, "RPBE": 12.24, "range": "2.90 eV, 27% of their mean size (1.82 eV without RPBE)", "signs": "agree"}, "mean_of_all_copies_eV": {"rev-vdW-DF2": 6.95, "r²SCAN+rVV10": 7.77, "optB88-vdW": 6.83, "RPBE": 9.43}, "in_rev-vdW-DF2": {"copies_by_their_bonds": {"C to 1 Ir": 4, "C to 1 Al and 1 Ir; C to 1 Ir (×2)": 1}, "bonds_to_the_slab_Å": {"C–Al": "2.26", "C–Ir": "2.21 to 2.28"}, "to_the_nearest_other_copy_Å": "2.98 to 3.13", "mean_bader_charge_e": -0.29, "work_function_eV": 4.24, "largest_move_of_a_slab_atom_Å": 0.19, "structure_Å": "C 4.06 2.91 6.65; C 3.57 1.82 5.68; C 4.18 1.91 4.31; C 3.75 2.65 3.24; C 4.74 2.55 2.13; C 5.72 1.59 2.65; C 5.40 1.24 3.93; C 0.77 7.67 5.65; C -0.68 8.12 5.48; C -0.96 8.86 4.21; C -2.14 9.66 4.01; C -2.05 10.30 2.80; C -0.79 9.91 2.14; C -0.17 8.98 3.09; C 0.28 3.34 6.62; C 0.56 3.89 5.22; C -0.17 3.19 4.10; C -0.31 3.64 2.82; C -1.19 2.73 2.04; C -1.44 1.62 3.00; C -0.90 1.94 4.21; C 7.36 4.69 5.45; C 6.91 4.21 4.07; C 7.13 5.23 2.99; C 6.10 5.61 2.00; C 6.45 7.02 1.63; C 7.81 7.24 2.08; C 8.16 6.13 2.94; C 4.66 7.61 6.27; C 5.00 7.89 4.80; C 3.99 7.35 3.83; C 3.36 8.04 2.83; C 2.49 7.13 2.06; C 2.68 5.83 2.72; C 3.54 5.97 3.77"}}], "denser_layers": "The search stopped once further copies bound over 3.5 eV more weakly than a lone one on PET-MAD. Beyond 4 in the cell further copies bind over 3.5 eV more weakly than a lone one in rev-vdW-DF2, so those rows are forced packings. A real layer may saturate well before that.", "whether_the_methods_agree_on_further_copies": {"margin_eV": 0.05, "on_each_member's_sign": {"agree": 5, "disagree": 0}, "on_each_pair's_order": {"agree": 8, "disagree": 0, "too_close_to_tell": 2}}, "run_times": ["a search for a fragment's layers with the learned potential PET-MAD (144 atoms): 2,832 s on 16 vCPUs (AMD EPYC).", "anneals by molecular dynamics, and relaxations with a learned potential, and not DFT, 5 runs (80 to 144 atoms): 56 to 133 s each on one shared H100.", "relaxations with a learned potential, and not DFT, 5 runs (80 to 144 atoms): 1 to 3 s each on one shared H100.", "rev-vdW-DF2 relaxation of a slab in our DFT code, 23 runs (64 to 144 atoms): 18 to 712 s each on 16 vCPUs (AMD EPYC, Intel Xeon).", "rev-vdW-DF2 single point on a slab in our DFT code, with a search for lower electronic states, 7 runs (64 to 144 atoms): 29 to 859 s each on 16 vCPUs (AMD EPYC, Intel Xeon).", "r²SCAN+rVV10 single point on a slab in our DFT code, with a search for lower electronic states, 6 runs (64 to 144 atoms): 104 to 323 s each on 16 vCPUs (AMD EPYC, Intel Xeon).", "optB88-vdW single point on a slab in our DFT code, with a search for lower electronic states, 6 runs (64 to 144 atoms): 34 to 123 s each on 16 vCPUs (AMD EPYC, Intel Xeon).", "RPBE single point on a slab in our DFT code, with a search for lower electronic states, 6 runs (64 to 144 atoms): 28 to 116 s each on 16 vCPUs (AMD EPYC, Intel Xeon)."]}